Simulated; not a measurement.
{"material": "amorphous Ga₄₇In₂₉Sn₂₄ oxide", "nominal_atomic_percent": {"Ga": 17.94, "In": 11.07, "O": 61.83, "Sn": 9.16}, "how_its_cells_were_made": "The learned potential PET-MAD-S 1.6 cooled 6 melts of about 99 atoms (starting temperature 3400 to 3800 K) at 76 to 84 K/ps, with its pressure corrected to DFT's, to 45% of their starting temperature, and then to 300 K in a few ps. VASP, in r²SCAN+rVV10 without spin, then relaxed each glass's atoms and volume at 0 K. Springs kept the hot anions from pairing. So fast a quench leaves more disorder than a real glass has, and the composition may really crystallise or unmix.", "cell": "Number 3 of 6. One cell's values scatter about the glass's.", "atoms_in_the_cell": {"Ga": 17, "In": 11, "O": 60, "Sn": 9}, "structure": {"method": "A learned potential's quench, last relaxed in r²SCAN+rVV10 by our DFT code.", "cubic_cell_side_angstrom": 10.537, "positions_angstrom": {"Ga": [[1.36, 4.07, 4.93], [2.58, 9.57, 1.27], [3.82, 6.85, 7.93], [0.31, 9.48, 3.74], [3.4, 2.39, 6.96], [0.86, 2.2, 1.92], [3.16, 8.57, 3.96], [8.81, 4.37, 9.76], [8.78, 4.14, 2.28], [8.08, 9.27, 6.44], [7.9, 6.3, 4.37], [6.18, 9.17, 4.42], [8.22, 6.9, 0.78], [0.66, 1.01, 6.31], [3.07, 4.23, 2.5], [3.02, 6.32, 0.31], [10.21, 10.26, 1.08]], "In": [[8.67, 1.24, 9.12], [0.28, 7.59, 9.87], [5.83, 9.64, 8.85], [9.11, 3.78, 6.46], [6.4, 2.33, 0.87], [1.44, 4.89, 7.94], [8.69, 1.16, 3.82], [3.39, 9.75, 6.76], [3.47, 2.48, 0.02], [7.94, 6.78, 7.8], [6.02, 3.38, 3.91]], "O": [[5.26, 5.78, 7.26], [1.98, 2.67, 3.51], [2.65, 1.17, 5.72], [6.73, 8.38, 7.49], [2.6, 3.99, 6.41], [3.74, 8.02, 0.8], [5.96, 9.06, 2.63], [9.75, 7.78, 1.41], [8.21, 2.75, 10.39], [1.26, 6.29, 0.69], [1.57, 10.22, 7.58], [10.04, 4.31, 8.41], [1.99, 3.49, 1.07], [4.19, 5.43, 1.43], [0.52, 5.45, 6.0], [7.24, 5.25, 9.17], [1.66, 5.25, 3.4], [10.31, 7.71, 4.27], [1.82, 8.94, 5.26], [7.49, 8.0, 4.95], [5.25, 1.57, 4.63], [4.36, 2.47, 2.07], [2.98, 0.45, 0.03], [4.03, 8.57, 8.43], [2.51, 2.37, 8.63], [9.18, 5.16, 0.82], [9.34, 5.42, 3.5], [7.13, 1.05, 2.35], [10.39, 1.39, 8.01], [3.2, 5.58, 9.15], [1.02, 9.42, 10.49], [8.34, 5.64, 6.17], [5.24, 3.2, 9.84], [6.3, 5.33, 4.61], [0.18, 2.77, 5.64], [4.26, 7.09, 3.64], [9.15, 9.94, 2.63], [6.12, 0.35, 10.46], [7.51, 2.87, 7.69], [9.54, 8.31, 7.01], [4.02, 4.18, 4.13], [4.9, 0.59, 7.47], [1.69, 8.34, 2.65], [6.67, 8.07, 0.33], [8.92, 7.05, 9.56], [8.75, 10.11, 10.47], [3.1, 6.82, 6.2], [10.16, 0.12, 5.06], [1.24, 7.07, 8.08], [7.27, 10.49, 5.18], [4.53, 9.22, 5.15], [0.2, 1.44, 0.21], [7.0, 3.82, 2.19], [3.5, 10.13, 2.87], [9.76, 2.64, 2.66], [7.73, 2.61, 5.09], [1.02, 0.29, 2.38], [5.11, 3.08, 6.74], [7.18, 6.54, 2.35], [7.63, 0.23, 7.65]], "Sn": [[0.62, 7.46, 6.14], [3.51, 1.38, 3.72], [5.95, 4.11, 8.24], [6.47, 1.46, 6.41], [0.37, 6.62, 2.6], [5.36, 7.21, 1.88], [4.48, 5.77, 5.24], [7.25, 9.87, 1.31], [1.38, 0.69, 9.27]]}}, "density": {"method": "The volume that VASP's r²SCAN+rVV10 gave after the learned potential's quench.", "known_error": "It was 4% from the measured density (root mean square) in 45 oxide glasses and dense films.", "g_per_cm3": 6.35}, "thermal_conductivity": {"method": "Calculated by the harmonic theory of Allen and Feldman, in r²SCAN+rVV10 without spin, by our plane-wave PAW DFT code. That relaxed the cell's atoms again at its volume, to 0.003 eV/Å, and found its force constants by perturbation theory, at 500 eV and Γ. They were interpolated to 4×4×4 wavevectors, with the long-ranged forces of the Born charges. A mode's diffusivity sums its couplings to the others by the heat flux, and we gave that sum's delta function a Gaussian's standard deviation of 1.1 meV, which is four spacings of the lower half of the modes. The modes have Bose–Einstein statistics, and the structure is frozen at every temperature. Anharmonicity, the long free paths of sound waves, any electrons' heat and a film's interfaces are left out.", "known_error": "It usually reads low, and it failed its check on films. For about 55 bulk oxide glasses at room temperature, it gave a median 0.8 of the measured value, and 0.65 to 1.1 for eight in ten. About a quarter of those were measured as diffusivities, which we multiplied by our own heat capacities. For 19 oxide and nitride films the median was 0.8 too, but that range was 0.5 to 1.6, and it predicted the changes between one laboratory's films no better than assuming none. In–Zn and In–Ga–Zn oxides read 0.45 to 0.75, and no oxide of Hf or Zr could be checked. Other temperatures are nearly unchecked, and the cold values can be much lower still, as Si₃N₄'s was at 100 K.", "cautions": ["Some of these results are doubtful; see the notes after them."], "at_300_k_w_per_m_k": 0.865, "along_x_y_and_z_at_300_k_w_per_m_k": [0.884, 0.85, 0.861], "by_temperature_w_per_m_k": {"100 K": 0.481, "150 K": 0.631, "200 K": 0.738, "250 K": 0.812, "300 K": 0.865, "400 K": 0.93, "500 K": 0.966, "600 K": 0.987}, "notes_on_the_results": {"cautions": ["In this cell, some interpolated modes away from Γ are imaginary, and are left out.", "In this cell, halving or doubling the Gaussian changes the value at 300 K by 14%.", "In this cell, halving or doubling the Gaussian changes the value at 100 K by 25%."]}}, "dielectric_response": {"method": "Perturbation theory in r²SCAN+rVV10 by our DFT code, on a shifted 2×2×2 mesh, with the ions' part from the harmonic modes at Γ. One soft mode can dominate that part in a cell.", "known_error": "These weren't themselves checked against measurements. In 356 oxide cells both constants were a median 2% above those of a method in VASP, whose static constant erred by about 25% against measured oxides. That one was 1.6 to 1.8 times too high for five of nine films with much La or Zr, and only 0.4 to 0.6 of the four highest measured constants, those of Nb₂O₅, SrTa₂O₆, LaLuO₃ and a bismuth borate.", "electronic_dielectric_constant": 4.15, "static_dielectric_constant": 16.6, "mean_born_charges_e": {"Ga": 3.05, "In": 3.29, "O": -2.07, "Sn": 4.04}}, "run_times": ["r²SCAN+rVV10 relaxation, perturbation theory with a field and Allen–Feldman sums in our DFT code (97 atoms): 536 s on 16 vCPUs (AMD EPYC)."]}